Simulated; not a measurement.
{"formula": "C14H15N5S", "space_group": "P-1", "property": "band gap", "method": {"name": "HSE06, without phonons or spin–orbit coupling, but for the values that name the coupling", "program": "dft", "known_error": ""}, "notes": ["HSE06's band edges were sought on its k-mesh, at points where the ground state's bands lie at or near their edges, and where its own levels pointed to a narrower gap. So a place that symmetry doesn't fix is usually taken from those bands, and is only rough.", "Coordinates of k are in the reciprocal axes of the conventional cell."], "structure": {"cell": {"a": 7.944, "b": 7.956, "c": 10.366, "alpha": 93.88, "beta": 94.86, "gamma": 94.54}, "sites": [["C", "2i", -0.0031, 0.2395, 0.0097], ["C", "2i", 0.0368, 0.5681, 0.2958], ["C", "2i", 0.0575, 0.6304, 0.1762], ["C", "2i", 0.0651, 0.2788, 0.8894], ["C", "2i", 0.1085, 0.3942, 0.6459], ["C", "2i", 0.1651, 0.6995, 0.992], ["C", "2i", 0.2098, 0.2422, 0.8289], ["C", "2i", 0.2289, 0.2993, 0.7064], ["C", "2i", 0.2541, 0.0344, 0.2198], ["C", "2i", 0.2894, 0.7205, 0.8956], ["C", "2i", 0.2863, 0.8312, 0.5488], ["C", "2i", 0.2914, 0.9051, 0.4206], ["C", "2i", 0.3475, 0.5413, 0.1385], ["C", "2i", 0.4192, 0.7054, 0.5687], ["H", "2i", 0.1302, 0.4939, 0.342], ["H", "2i", 0.1286, 0.4392, 0.5516], ["H", "2i", 0.1588, 0.7705, 0.5552], ["H", "2i", 0.2332, 0.7847, 0.8153], ["H", "2i", 0.3033, 0.168, 0.8747], ["H", "2i", 0.3259, 0.5979, 0.8587], ["H", "2i", 0.3052, 0.9341, 0.6257], ["H", "2i", 0.3399, 0.2689, 0.6582], ["H", "2i", 0.3332, 0.4066, 0.107], ["H", "2i", 0.3749, 0.5584, 0.2435], ["H", "2i", 0.4037, 0.7974, 0.9382], ["H", "2i", 0.3995, 0.6013, 0.4932], ["H", "2i", 0.4121, 0.6527, 0.6625], ["H", "2i", 0.4532, 0.6039, 0.0951], ["H", "2i", 0.4534, 0.2346, 0.4358], ["N", "2i", 0.057, 0.1633, 0.1135], ["N", "2i", 0.1947, 0.6206, 0.1015], ["N", "2i", 0.2061, 0.1114, 0.1104], ["N", "2i", 0.3918, 0.954, 0.2304], ["N", "2i", 0.4108, 0.8792, 0.344], ["S", "2i", 0.1378, 0.0268, 0.3569]], "relaxed_in": "r²SCAN+rVV10", "starting_structure": "a measured one from the Crystallography Open Database"}, "values": {"band_gap_eV": 2.2, "gap_type": "indirect", "valence_top_at": "zone-boundary point k = (0.5, 0, 0)", "conduction_bottom_at": "Γ", "least_direct_gap_eV": 2.3, "least_direct_gap_at": "near k = (−0.46, 0.04, 0.21)", "band_gap_with_spin_orbit_eV": 2.2}, "ground_state": {"method": "r²SCAN+rVV10", "program": "dft", "energy_above_hull_meV_per_atom": 232, "band_gap_eV": 1.63, "magnetic_order": "none"}, "notes_on_the_results": {"notes": ["Spin–orbit coupling doesn't change the gap in r²SCAN on this structure, and so is taken not to change HSE06's.", "The remaining notes are on the crystal's structure and ground state.", "Its volume ends 8% smaller than in the measured structure from which it began. The calculation leaves out thermal and zero-point expansion."]}, "run_times": {"this_property": ["HSE06 single point with band energies (70 atoms, 18 k-points, bands at 7 k-points): 44 s on 32 vCPUs (Intel Xeon).", "r²SCAN single point, 2 runs (70 atoms): 11 s (18 k-points) and 11 s (60 k-points) on 16 vCPUs.", "r²SCAN single point with band energies, 2 runs (70 atoms, 18 k-points): 12 s (bands at 52 k-points) and 36 s (bands at 81 k-points) on 16 vCPUs.", "r²SCAN+SOC single point with band energies (70 atoms, 18 k-points, with a search for the band edges over many further k-points): 26 s on 16 vCPUs (Intel Xeon).", "Together these used 49 vCPU-minutes.", "Of these, the runs added for a study of the band edges with spin–orbit coupling (methods run: r²SCAN, r²SCAN+SOC) used 26 vCPU-minutes.", "A calculation may also rest on runs that weren't added for it."]}}